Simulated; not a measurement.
{"formula": "YCuOS", "space_group": "P4/nmm", "property": "effective masses", "method": {"name": "r²SCAN without spin–orbit coupling or phonons, as the bare bands' conductivity masses, averaged over each edge's carriers at 300 K", "program": "The DFT code and BoltzTraP2 26.3.1", "known_error": "In our tests against HSE06 with spin–orbit coupling, r²SCAN's mean masses were 8% off for the electrons of 12 semiconductors and 13% off for the holes of nine, which were mostly too light."}, "notes": ["A carrier's mass is the harmonic mean over directions.", "The distance to the next band is the least at one k-point, among the states within 0.1 eV of the edge.", "The remaining notes are on the crystal's structure and ground state.", "r²SCAN puts Cu's and Ag's filled d levels too high, so such a compound's gap is typically 0.6 to 1.1 eV too narrow, and can close."], "values": {"electron_mass_mₑ": 0.4, "electron_masses_by_direction_mₑ": {"in the ab plane": 0.33, "along c": 0.63}, "electron_density_of_states_mass_mₑ": 0.39, "effective_density_of_conduction_states_at_300_K_per_cm3": 6.1e+18, "conduction_bottom_at": "Γ", "distance_to_the_next_conduction_band_eV": 0.48, "hole_mass_mₑ": 1.3, "hole_masses_by_direction_mₑ": {"in the ab plane": 0.94, "along c": 4.0}, "hole_density_of_states_mass_mₑ": 2.9, "effective_density_of_valence_states_at_300_K_per_cm3": 1.2e+20, "valence_top_at": "Γ", "distance_to_the_next_valence_band_eV": 0.0}, "structure": {"origin_choice": 2, "cell": {"a": 3.809, "c": 8.348}, "sites": [["Y", "2c", 0.25, 0.25, 0.3636], ["Cu", "2a", 0.75, 0.25, 0], ["O", "2b", 0.75, 0.25, 0.5], ["S", "2c", 0.25, 0.25, 0.8262]], "relaxed_in": "r²SCAN", "starting_structure": "a calculated one from the Open Quantum Materials Database"}, "ground_state": {"method": "r²SCAN", "program": "dft", "energy_above_hull_meV_per_atom": 36, "magnetic_order": "none"}, "notes_on_the_results": {"notes": ["Two bands meet at the valence top."]}, "run_times": {"this_property": ["r²SCAN single point with band energies, 5 runs (8 atoms, 72 k-points): from 6 s (bands at 56 k-points) to 16 s (bands at 171 k-points) on 4 vCPUs (AMD EPYC), summing to 56 s.", "r²SCAN single point with band energies, 2 runs (8 atoms, 72 k-points, bands at 320 k-points): 9 s each on 16 vCPUs (AMD EPYC).", "BoltzTraP2, band interpolation and Boltzmann transport (8 atoms, 4 bands, 418 irreducible k-points): 14 s on 4 vCPUs (AMD EPYC).", "Together these used 9.5 vCPU-minutes."]}}